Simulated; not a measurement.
{"subject": "A step of wet etching: the Ge–Sn bond of GeF₃–SnH₃, attacked in water by F⁻, with 3 further water molecules", "context": "The cluster is a free molecule that stands for one site of GeSn, with no lattice to hold it. The etchant is met in ammonium fluoride and buffered HF. Clusters and etchants are crossed systematically, so this needn't be a workable etch, and one step's rate isn't a film's etch rate.", "cluster_smiles": "[F][Ge:1]([F])([F])[SnH3:2]", "etchant_smiles": "[F-:3]", "numbered_atoms": "1 is the centre, 2 leaves it, and 3 or an atom like it attacks. Protons on N, O, S and halogens are free to move, so the names are of the starting forms.", "total_charge": -1, "method": {"search": "A learned potential (OrbMol-v2), with a correction for the solvent that we fitted to DFT, searched at random for the complexes, intermediates and saddles, with protons passing directly or by way of the other molecules. It kept only paths on which the named etchant breaks the named bond, though a water may bind the centre too, and which leave the cluster's other bonds whole. So an attack by another of the molecules, on another bond or on a capping group may be faster. Most of that search ran on a quicker network that we taught to copy the potential, which then refined the lowest. All structures are closed shells, so no path by way of radicals, or of the solid's own electrons and holes, was searched.", "structures_and_vibrations": "B3LYP-D4 in PySCF, in a C-PCM continuum of water with SMD's radii (but at least 2 Å for metals), then converged the lowest candidates, followed each saddle downhill to both its ends by relaxations in short steps, and gave the vibrations, by differences of its forces. Its basis is def2-SVP on H to F, and def2-TZVP on heavier atoms without the main groups' f functions, with diffuse functions on N, chalcogens and halogens. Every structure, vibration and energy here is from DFT or beyond. ", "energies": "Final energies are single points by PySCF, in the def2-TZVPD basis with density fitting, in SMD's continuum of water at 25 °C, with SMD18's radii for Br and I and at least 2 Å for each metal. Elements past Kr have def2's scalar-relativistic core potentials, and there is no other relativity, no spin–orbit coupling and no counterpoise correction. The second continuum is C-PCM, with 1.2 times the van der Waals radii (1.32 Å for H, and at least 2.4 Å for metals) and no surface tensions. The values in a vacuum are on the same structures. There most ions with two or more negative charges don't bind their last electrons, which only the basis holds in. CCSD(T) is a composite estimate of its basis limit in a vacuum, with ωB97M-V's solvation energy added: Hartree–Fock in quadruple zeta, MP2's correlation extrapolated from triple and quadruple zeta (both by PySCF), and Psi4's DLPNO-CCSD(T) less its local MP2 in triple zeta, with its normal cut-offs, but for a tight one on pairs and looser ones on triples. The bases are jun-cc-pV(n+d)Z for H, B to F and Al to Cl, cc-pwCVnZ for the d block, and aug-cc-pwCVnZ less its highest diffuse shell for the heavier p block, with core potentials from Cu on. The d block's outer cores and the heavier p block's d shells are correlated, and other cores are frozen. On 14 small reactions of ours, the local approximation was 0.014 eV (0.6% of their mean size) from canonical CCSD(T) on average, and at most 0.04 eV (3%), and bound every complex a little too weakly.", "charges_and_bond_orders": "Charges, Wiberg's bond orders (both in intrinsic atomic orbitals) and frontier levels are ωB97M-V's in SMD. Atoms are numbered by their lines in that point's own structure, and angles are in degrees.", "free_energies": "A free energy adds to each method's energy the zero-point and thermal terms of a rigid rotor and harmonic oscillator, with Grimme's free-rotor entropy for soft modes, at 1 mol/L. Each state is the lowest arrangement that was found for it, with no symmetry number or entropy of conformers, so values are for one bond. Changes of conformer and of hydrogen bonds, the moves of protons away from an intermediate's centre or within the reactants' and products' complexes, and a metal's uptake of water are all taken to be fast.", "barriers_and_rates": "The barrier is the largest rise in free energy along the path, from the separate reactants, their complex, or any intermediate that is reached before that rise's top. B3LYP-D4, with estimated thermal terms, judges which minima off the path are so reached. But where such a minimum seemed deep enough to raise the barrier, and its way in lay within about 30 kJ/mol of that top, ωB97M-V at 25 °C settles it for all methods. Every method's barrier is along the path that is lowest by ωB97M-V, which needn't be its own lowest. Rates are Eyring's, with no tunnelling or recrossing. The continuum is that of pure water at 25 °C at every temperature, which is a rough stand-in for a hot or concentrated bath, and its own entropy is counted in the energy. Bringing molecules together costs a gas's entropy here, so a barrier from the separate reactants probably grows too fast with temperature, by roughly 15 kJ/mol in 100 K, and these rates give no reliable activation energy."}, "known_errors": "These calculations missed their check against measurements, in every method. On 31 measured rates of molecules in water, ωB97M-V's barriers are 13 kJ/mol (17%) off on average, which is over a hundredfold in rate. It orders 49 of 53 clearly different pairs of molecules' rates rightly, but its differences are about as far off as the measured ones are large. Against 19 etch rates of Si, Ge and their compounds, each taken as one site's barrier, it's 27 kJ/mol (30%) off, and orders only 16 of 21 clear pairs rightly, so it doesn't predict selectivities. Its 22 activation energies are 30 kJ/mol (51%) too low on average. No molecule tested an oxidation, fluoride's attack on Si, or any bond of Si or Ge but Si–O, and nothing tested HfO₂, ZrO₂, a low-k film or any III–V compound but AlN. In our own tests, three new searches in place of the one, with an earlier and less thorough way of following them up, moved 102 barriers by 4 kJ/mol (6%) on average, 13 of them by over 10, and by at most 26. Converging and vibrating the structures again in a triple-zeta basis on every atom moved 21 smaller cases' barriers by 1.2 kJ/mol (1.4%) on average, and by at most 4. The forces leave out the grid's response. Adding it, on a finer grid, moved 34 structures' free energies by 0.3 kJ/mol on average (0.4% of a typical barrier), and by at most 3.", "separate_reactants": {"about": "The zero of every level is the cluster alone at 1 mol/L, and the etchant together with its waters at 1 mol/L, each in the continuum.", "cluster": {"centre": "Ge2", "centre's_charge": 1.38, "centre's_neighbours": [{"atoms": "Ge2–Sn5", "group": "SnH₃, which leaves", "length_ang": 2.672, "bond_order": 0.81, "charge": 0.71}, {"atoms": "Ge2–F1", "group": "F", "length_ang": 1.781, "bond_order": 0.63, "charge": -0.58, "hydrogen_bonds_accepted": 0, "angle_from_the_leaving_atom": 119}, {"atoms": "Ge2–F3", "group": "F", "length_ang": 1.781, "bond_order": 0.63, "charge": -0.58, "hydrogen_bonds_accepted": 0, "angle_from_the_leaving_atom": 119}, {"atoms": "Ge2–F4", "group": "F", "length_ang": 1.781, "bond_order": 0.63, "charge": -0.58, "hydrogen_bonds_accepted": 0, "angle_from_the_leaving_atom": 119}], "highest_filled_eV": -10.815, "lowest_empty_eV": 0.402, "imaginary_modes_counted_as_real_per_cm": ["53i"]}, "etchant_with_its_waters": {"molecules": "F⁻ + 3 H₂O", "highest_filled_eV": -11.043, "imaginary_modes_counted_as_real_per_cm": ["44i"]}}, "mechanism": "associative: the centre takes a new group, and the bond breaks afterwards", "lowest_path_found": [{"point": "held point 1", "what": "No lower saddle was found for this part, in which Ge2–F6 forms. In its place this is the structure relaxed with Ge2–F6 held apart, from which DFT falls to the bonded side when it's let go.", "force_left_on_that_bond_eV_per_ang": 0.07, "free_energy_at_25_C_kJ_per_mol": {"ωB97M-V": 31.4, "PBE0-D3(BJ)": 34.7, "r²SCAN-D4": 28.9, "LC-ωPBE-D3(BJ)": 36.8, "ωB97M-V in C-PCM": 29.2}, "energy_without_thermal_terms_by_ωB97M-V_kJ_per_mol": -31.9, "centre": "Ge2", "centre's_charge": 1.36, "centre's_neighbours": [{"atoms": "Ge2–Sn5", "group": "SnH₃, which leaves", "length_ang": 2.683, "bond_order": 0.79, "charge": 0.7}, {"atoms": "Ge2–F1", "group": "F", "length_ang": 1.784, "bond_order": 0.63, "charge": -0.58, "hydrogen_bonds_accepted": 0, "angle_from_the_leaving_atom": 117}, {"atoms": "Ge2–F3", "group": "F", "length_ang": 1.788, "bond_order": 0.62, "charge": -0.57, "hydrogen_bonds_accepted": 1, "angle_from_the_leaving_atom": 121}, {"atoms": "Ge2–F4", "group": "F", "length_ang": 1.79, "bond_order": 0.62, "charge": -0.57, "hydrogen_bonds_accepted": 1, "angle_from_the_leaving_atom": 120}, {"atoms": "Ge2–F6", "group": "F", "length_ang": 3.368, "bond_order": 0, "charge": -0.67, "hydrogen_bonds_accepted": 3, "angle_from_the_leaving_atom": 56}], "other_imaginary_modes_counted_as_real_per_cm": ["42i"]}, {"point": "intermediate 1", "what": "an adduct", "molecules": "GeSnH₃F₄⁻ + 3 H₂O", "free_energy_at_25_C_kJ_per_mol": {"ωB97M-V": -0.8, "PBE0-D3(BJ)": 5.8, "r²SCAN-D4": -6.7, "LC-ωPBE-D3(BJ)": 4.6, "ωB97M-V in C-PCM": -18.8}, "energy_without_thermal_terms_by_ωB97M-V_kJ_per_mol": -74.8, "centre": "Ge2", "centre's_charge": 1.39, "centre's_neighbours": [{"atoms": "Ge2–Sn5", "group": "SnH₃, which leaves", "length_ang": 2.632, "bond_order": 0.86, "charge": 0.57}, {"atoms": "Ge2–F1", "group": "F", "length_ang": 1.796, "bond_order": 0.59, "charge": -0.6, "hydrogen_bonds_accepted": 0, "angle_from_the_leaving_atom": 132}, {"atoms": "Ge2–F3", "group": "F", "length_ang": 1.922, "bond_order": 0.43, "charge": -0.63, "hydrogen_bonds_accepted": 1, "angle_from_the_leaving_atom": 93}, {"atoms": "Ge2–F4", "group": "F", "length_ang": 1.793, "bond_order": 0.6, "charge": -0.59, "hydrogen_bonds_accepted": 0, "angle_from_the_leaving_atom": 123}, {"atoms": "Ge2–F6", "group": "F", "length_ang": 1.905, "bond_order": 0.45, "charge": -0.64, "hydrogen_bonds_accepted": 1, "angle_from_the_leaving_atom": 95}]}, {"point": "saddle 1", "what": "Between the two ends of its descents, Ge2–O9 forms.", "unstable_mode_per_cm": "50i", "that_mode_mostly_changes": ["Ge2–O9"], "free_energy_at_25_C_kJ_per_mol": {"ωB97M-V": 13.3, "PBE0-D3(BJ)": 20.2, "r²SCAN-D4": 6.4, "LC-ωPBE-D3(BJ)": 20.9, "ωB97M-V in C-PCM": -12.6}, "energy_without_thermal_terms_by_ωB97M-V_kJ_per_mol": -58.6, "centre": "Ge2", "centre's_charge": 1.39, "centre's_neighbours": [{"atoms": "Ge2–Sn5", "group": "SnH₃, which leaves", "length_ang": 2.626, "bond_order": 0.87, "charge": 0.55}, {"atoms": "Ge2–F1", "group": "F", "length_ang": 1.884, "bond_order": 0.48, "charge": -0.66, "hydrogen_bonds_accepted": 0, "angle_from_the_leaving_atom": 93}, {"atoms": "Ge2–F3", "group": "F", "length_ang": 1.805, "bond_order": 0.58, "charge": -0.6, "hydrogen_bonds_accepted": 0, "angle_from_the_leaving_atom": 152}, {"atoms": "Ge2–F4", "group": "F", "length_ang": 1.814, "bond_order": 0.56, "charge": -0.62, "hydrogen_bonds_accepted": 0, "angle_from_the_leaving_atom": 111}, {"atoms": "Ge2–F6", "group": "F", "length_ang": 1.931, "bond_order": 0.42, "charge": -0.63, "hydrogen_bonds_accepted": 1, "angle_from_the_leaving_atom": 93}, {"atoms": "Ge2–O9", "group": "OH₂", "length_ang": 2.722, "bond_order": 0.11, "charge": -0.79, "hydrogen_bonds_accepted": 0, "angle_from_the_leaving_atom": 80}]}, {"point": "intermediate 2", "what": "an adduct", "molecules": "GeSnH₅OF₄⁻ + 2 H₂O", "free_energy_at_25_C_kJ_per_mol": {"ωB97M-V": 11.3, "PBE0-D3(BJ)": 16.9, "r²SCAN-D4": 0.3, "LC-ωPBE-D3(BJ)": 18.0, "ωB97M-V in C-PCM": -13.7}, "energy_without_thermal_terms_by_ωB97M-V_kJ_per_mol": -65.4, "centre": "Ge2", "centre's_charge": 1.41, "centre's_neighbours": [{"atoms": "Ge2–Sn5", "group": "SnH₃, which leaves", "length_ang": 2.635, "bond_order": 0.86, "charge": 0.48}, {"atoms": "Ge2–F1", "group": "F", "length_ang": 1.922, "bond_order": 0.42, "charge": -0.63, "hydrogen_bonds_accepted": 1, "angle_from_the_leaving_atom": 94}, {"atoms": "Ge2–F3", "group": "F", "length_ang": 1.848, "bond_order": 0.51, "charge": -0.64, "hydrogen_bonds_accepted": 0, "angle_from_the_leaving_atom": 99}, {"atoms": "Ge2–F4", "group": "F", "length_ang": 1.825, "bond_order": 0.54, "charge": -0.62, "hydrogen_bonds_accepted": 0, "angle_from_the_leaving_atom": 171}, {"atoms": "Ge2–F6", "group": "F", "length_ang": 1.879, "bond_order": 0.48, "charge": -0.66, "hydrogen_bonds_accepted": 0, "angle_from_the_leaving_atom": 93}, {"atoms": "Ge2–O9", "group": "OH₂", "length_ang": 2.206, "bond_order": 0.29, "charge": -0.72, "hydrogen_bonds_accepted": 0, "angle_from_the_leaving_atom": 91}]}, {"point": "saddle 2", "what": "Between the two ends of its descents, Ge2–Sn5 breaks.", "unstable_mode_per_cm": "50i", "that_mode_mostly_changes": ["Ge2–Sn5"], "free_energy_at_25_C_kJ_per_mol": {"ωB97M-V": 112.3, "PBE0-D3(BJ)": 108.2, "r²SCAN-D4": 86.0, "LC-ωPBE-D3(BJ)": 128.8, "ωB97M-V in C-PCM": 84.2}, "energy_without_thermal_terms_by_ωB97M-V_kJ_per_mol": 38.7, "centre": "Ge2", "centre's_charge": 1.93, "centre's_neighbours": [{"atoms": "Ge2–Sn5", "group": "SnH₃, which leaves", "length_ang": 3.995, "bond_order": 0.05, "charge": -0.16}, {"atoms": "Ge2–F1", "group": "F", "length_ang": 1.794, "bond_order": 0.57, "charge": -0.6, "hydrogen_bonds_accepted": 0, "angle_from_the_leaving_atom": 84}, {"atoms": "Ge2–F3", "group": "F", "length_ang": 1.794, "bond_order": 0.57, "charge": -0.6, "hydrogen_bonds_accepted": 0, "angle_from_the_leaving_atom": 85}, {"atoms": "Ge2–F4", "group": "F", "length_ang": 1.774, "bond_order": 0.61, "charge": -0.58, "hydrogen_bonds_accepted": 0, "angle_from_the_leaving_atom": 76}, {"atoms": "Ge2–F6", "group": "F", "length_ang": 1.76, "bond_order": 0.62, "charge": -0.58, "hydrogen_bonds_accepted": 0, "angle_from_the_leaving_atom": 176}, {"atoms": "Ge2–O9", "group": "OH₂", "length_ang": 1.855, "bond_order": 0.58, "charge": -0.7, "hydrogen_bonds_accepted": 0, "angle_from_the_leaving_atom": 68}]}, {"point": "intermediate 3", "what": "an intermediate with the bond broken and a new group on the centre", "molecules": "GeH₂OF₄ + SnH₃⁻ + 2 H₂O", "free_energy_at_25_C_kJ_per_mol": {"ωB97M-V": 104.4, "PBE0-D3(BJ)": 97.0, "r²SCAN-D4": 74.7, "LC-ωPBE-D3(BJ)": 119.4, "ωB97M-V in C-PCM": 73.9}, "energy_without_thermal_terms_by_ωB97M-V_kJ_per_mol": 37.4, "centre": "Ge2", "centre's_charge": 1.95, "centre's_neighbours": [{"atoms": "Ge2–Sn5", "group": "SnH₃, which leaves", "length_ang": 5.363, "bond_order": 0, "charge": -0.13}, {"atoms": "Ge2–F1", "group": "F", "length_ang": 1.765, "bond_order": 0.62, "charge": -0.58, "hydrogen_bonds_accepted": 0, "angle_from_the_leaving_atom": 170}, {"atoms": "Ge2–F3", "group": "F", "length_ang": 1.766, "bond_order": 0.62, "charge": -0.58, "hydrogen_bonds_accepted": 0, "angle_from_the_leaving_atom": 72}, {"atoms": "Ge2–F4", "group": "F", "length_ang": 1.799, "bond_order": 0.56, "charge": -0.61, "hydrogen_bonds_accepted": 0, "angle_from_the_leaving_atom": 93}, {"atoms": "Ge2–F6", "group": "F", "length_ang": 1.798, "bond_order": 0.56, "charge": -0.61, "hydrogen_bonds_accepted": 0, "angle_from_the_leaving_atom": 86}, {"atoms": "Ge2–O9", "group": "OH₂", "length_ang": 1.831, "bond_order": 0.61, "charge": -0.71, "hydrogen_bonds_accepted": 0, "angle_from_the_leaving_atom": 52}]}, {"point": "saddle 3", "what": "Between the two ends of its descents, Ge2–O7 forms.", "unstable_mode_per_cm": "55i", "that_mode_mostly_changes": ["Ge2–O7"], "free_energy_at_25_C_kJ_per_mol": {"ωB97M-V": 116.4, "PBE0-D3(BJ)": 115.7, "r²SCAN-D4": 93.7, "LC-ωPBE-D3(BJ)": 131.4, "ωB97M-V in C-PCM": 80.4}, "energy_without_thermal_terms_by_ωB97M-V_kJ_per_mol": 52.7, "centre": "Ge2", "centre's_charge": 1.94, "centre's_neighbours": [{"atoms": "Ge2–Sn5", "group": "SnH₃, which leaves", "length_ang": 4.653, "bond_order": 0, "charge": -0.18}, {"atoms": "Ge2–F1", "group": "F", "length_ang": 1.79, "bond_order": 0.59, "charge": -0.6, "hydrogen_bonds_accepted": 0, "angle_from_the_leaving_atom": 143}, {"atoms": "Ge2–F3", "group": "F", "length_ang": 1.758, "bond_order": 0.62, "charge": -0.57, "hydrogen_bonds_accepted": 0, "angle_from_the_leaving_atom": 73}, {"atoms": "Ge2–F4", "group": "F", "length_ang": 1.766, "bond_order": 0.61, "charge": -0.57, "hydrogen_bonds_accepted": 0, "angle_from_the_leaving_atom": 127}, {"atoms": "Ge2–F6", "group": "F", "length_ang": 1.767, "bond_order": 0.61, "charge": -0.57, "hydrogen_bonds_accepted": 0, "angle_from_the_leaving_atom": 64}, {"atoms": "Ge2–O7", "group": "OH₂", "length_ang": 3.265, "bond_order": 0.03, "charge": -0.75, "hydrogen_bonds_accepted": 1, "angle_from_the_leaving_atom": 105}, {"atoms": "Ge2–O9", "group": "OH₂", "length_ang": 1.92, "bond_order": 0.5, "charge": -0.69, "hydrogen_bonds_accepted": 0, "angle_from_the_leaving_atom": 41}], "other_imaginary_modes_counted_as_real_per_cm": ["40i"]}, {"point": "intermediate 4", "what": "an intermediate with the bond broken and a new group on the centre", "molecules": "GeH₄O₂F₄ + SnH₃⁻ + H₂O", "free_energy_at_25_C_kJ_per_mol": {"ωB97M-V": 78.6, "PBE0-D3(BJ)": 80.3, "r²SCAN-D4": 52.2, "LC-ωPBE-D3(BJ)": 97.7, "ωB97M-V in C-PCM": 57.8}, "energy_without_thermal_terms_by_ωB97M-V_kJ_per_mol": -0.6, "centre": "Ge2", "centre's_charge": 1.88, "centre's_neighbours": [{"atoms": "Ge2–Sn5", "group": "SnH₃, which leaves", "length_ang": 4.854, "bond_order": 0, "charge": -0.12}, {"atoms": "Ge2–F1", "group": "F", "length_ang": 1.806, "bond_order": 0.54, "charge": -0.62, "hydrogen_bonds_accepted": 0, "angle_from_the_leaving_atom": 60}, {"atoms": "Ge2–F3", "group": "F", "length_ang": 1.797, "bond_order": 0.56, "charge": -0.61, "hydrogen_bonds_accepted": 0, "angle_from_the_leaving_atom": 128}, {"atoms": "Ge2–F4", "group": "F", "length_ang": 1.8, "bond_order": 0.55, "charge": -0.62, "hydrogen_bonds_accepted": 0, "angle_from_the_leaving_atom": 113}, {"atoms": "Ge2–F6", "group": "F", "length_ang": 1.8, "bond_order": 0.56, "charge": -0.61, "hydrogen_bonds_accepted": 0, "angle_from_the_leaving_atom": 127}, {"atoms": "Ge2–O7", "group": "OH₂", "length_ang": 2.01, "bond_order": 0.4, "charge": -0.66, "hydrogen_bonds_accepted": 0, "angle_from_the_leaving_atom": 51}, {"atoms": "Ge2–O9", "group": "OH₂", "length_ang": 1.957, "bond_order": 0.44, "charge": -0.68, "hydrogen_bonds_accepted": 0, "angle_from_the_leaving_atom": 49}]}, {"point": "saddle 4", "what": "Between the two ends of its descents, H13 moves from O8 to Sn5 and H15 moves from O7 to O8.", "unstable_mode_per_cm": "1292i", "that_mode_mostly_changes": ["O8–H13", "Sn5–H13"], "free_energy_at_25_C_kJ_per_mol": {"ωB97M-V": 101.0, "PBE0-D3(BJ)": 102.0, "r²SCAN-D4": 71.4, "LC-ωPBE-D3(BJ)": 110.7, "ωB97M-V in C-PCM": 70.3}, "energy_without_thermal_terms_by_ωB97M-V_kJ_per_mol": 35.0, "centre": "Ge2", "centre's_charge": 1.85, "centre's_neighbours": [{"atoms": "Ge2–Sn5", "group": "SnH₃, which leaves", "length_ang": 4.743, "bond_order": 0, "charge": 0.15}, {"atoms": "Ge2–F1", "group": "F", "length_ang": 1.822, "bond_order": 0.53, "charge": -0.63, "hydrogen_bonds_accepted": 0, "angle_from_the_leaving_atom": 107}, {"atoms": "Ge2–F3", "group": "F", "length_ang": 1.824, "bond_order": 0.52, "charge": -0.63, "hydrogen_bonds_accepted": 0, "angle_from_the_leaving_atom": 131}, {"atoms": "Ge2–F4", "group": "F", "length_ang": 1.811, "bond_order": 0.54, "charge": -0.63, "hydrogen_bonds_accepted": 0, "angle_from_the_leaving_atom": 130}, {"atoms": "Ge2–F6", "group": "F", "length_ang": 1.815, "bond_order": 0.53, "charge": -0.62, "hydrogen_bonds_accepted": 0, "angle_from_the_leaving_atom": 43}, {"atoms": "Ge2–O7", "group": "OH", "length_ang": 1.845, "bond_order": 0.61, "charge": -0.84, "hydrogen_bonds_accepted": 1, "angle_from_the_leaving_atom": 67}, {"atoms": "Ge2–O9", "group": "OH₂", "length_ang": 2.083, "bond_order": 0.34, "charge": -0.67, "hydrogen_bonds_accepted": 0, "angle_from_the_leaving_atom": 53}], "other_changing_bonds": [{"atoms": "Sn5–H13", "length_ang": 1.987, "bond_order": 0.57}, {"atoms": "O7–H15", "length_ang": 1.537, "bond_order": 0.18}, {"atoms": "O8–H13", "length_ang": 1.254, "bond_order": 0.37}, {"atoms": "O8–H15", "length_ang": 1.026, "bond_order": 0.66}]}, {"point": "the products' complex", "molecules": "GeH₃O₂F₄⁻ + SnH₄ + H₂O", "free_energy_at_25_C_kJ_per_mol": {"ωB97M-V": -3.0, "PBE0-D3(BJ)": 16.0, "r²SCAN-D4": -12.9, "LC-ωPBE-D3(BJ)": 2.3, "ωB97M-V in C-PCM": -27.6}, "energy_without_thermal_terms_by_ωB97M-V_kJ_per_mol": -74.7, "centre": "Ge2", "centre's_charge": 1.84, "centre's_neighbours": [{"atoms": "Ge2–Sn5", "group": "SnH₄, which leaves", "length_ang": 4.654, "bond_order": 0, "charge": 0.65}, {"atoms": "Ge2–F1", "group": "F", "length_ang": 1.823, "bond_order": 0.53, "charge": -0.63, "hydrogen_bonds_accepted": 0}, {"atoms": "Ge2–F3", "group": "F", "length_ang": 1.83, "bond_order": 0.52, "charge": -0.64, "hydrogen_bonds_accepted": 0}, {"atoms": "Ge2–F4", "group": "F", "length_ang": 1.817, "bond_order": 0.53, "charge": -0.63, "hydrogen_bonds_accepted": 0}, {"atoms": "Ge2–F6", "group": "F", "length_ang": 1.824, "bond_order": 0.52, "charge": -0.62, "hydrogen_bonds_accepted": 0}, {"atoms": "Ge2–O7", "group": "OH", "length_ang": 1.848, "bond_order": 0.63, "charge": -0.88, "hydrogen_bonds_accepted": 1}, {"atoms": "Ge2–O9", "group": "OH₂", "length_ang": 2.065, "bond_order": 0.36, "charge": -0.68, "hydrogen_bonds_accepted": 0}], "imaginary_modes_counted_as_real_per_cm": ["7i"]}], "barrier": {"at_25_C_kJ_per_mol": {"ωB97M-V": 117.3, "PBE0-D3(BJ)": 115.7, "r²SCAN-D4": 100.4, "LC-ωPBE-D3(BJ)": 131.4, "ωB97M-V in C-PCM": 103.0}, "range_over_the_methods_kJ_per_mol": 31.0, "that_range_as_percent_of_ωB97M-V's_barrier": 26, "by_ωB97M-V_it_runs": "from intermediate 1 to saddle 3", "its_parts_by_ωB97M-V_kJ_per_mol": {"energy_in_a_vacuum": 127.0, "the_continuum": 0.4, "zero_point_energy": -8.5, "thermal_enthalpy": -2.1, "minus_T_times_entropy": 0.3}, "the_same_rise_by_the_structures'_B3LYP-D4_kJ_per_mol": 138.7}, "rates": [{"celsius": 25, "barrier_by_ωB97M-V_kJ_per_mol": 117.3, "log10_of_the_rate_per_second_with_1_mol_per_L_of_etchant": {"ωB97M-V": -7.7, "PBE0-D3(BJ)": -7.5, "r²SCAN-D4": -4.8, "LC-ωPBE-D3(BJ)": -10.2, "ωB97M-V in C-PCM": -5.2}, "log10_of_the_dilute_rate_constant_from_the_separate_reactants_by_ωB97M-V_L_per_mol_s": -7.6}, {"celsius": 80, "barrier_by_ωB97M-V_kJ_per_mol": 127.7, "log10_of_the_rate_per_second_with_1_mol_per_L_of_etchant": {"ωB97M-V": -6.0, "PBE0-D3(BJ)": -5.9, "r²SCAN-D4": -2.7, "LC-ωPBE-D3(BJ)": -8.2, "ωB97M-V in C-PCM": -2.6}}], "no_reactants'_complex": "By ωB97M-V at 25 °C, the lowest that was found lies above both the separate reactants and a saddle or held point that leads on from it, so it's left out, and the path starts from the separate reactants.", "another_path": {"mechanism": "associative: the centre takes a new group, and the bond breaks afterwards", "points": ["held point 1", "intermediate 1", "saddle 1", "intermediate 2", {"point": "saddle 5", "what": "Between the two ends of its descents, Ge2–Sn5 breaks and H13 moves from O9 to O8.", "unstable_mode_per_cm": "61i", "that_mode_mostly_changes": ["Ge2–Sn5"], "free_energy_at_25_C_kJ_per_mol": {"ωB97M-V": 120.2, "PBE0-D3(BJ)": 115.5, "r²SCAN-D4": 92.5, "LC-ωPBE-D3(BJ)": 138.4, "ωB97M-V in C-PCM": 97.6}, "energy_without_thermal_terms_by_ωB97M-V_kJ_per_mol": 38.2, "centre": "Ge2", "centre's_charge": 1.89, "centre's_neighbours": [{"atoms": "Ge2–Sn5", "group": "SnH₃, which leaves", "length_ang": 3.774, "bond_order": 0.09, "charge": -0.14}, {"atoms": "Ge2–F1", "group": "F", "length_ang": 1.771, "bond_order": 0.6, "charge": -0.59, "hydrogen_bonds_accepted": 0, "angle_from_the_leaving_atom": 177}, {"atoms": "Ge2–F3", "group": "F", "length_ang": 1.783, "bond_order": 0.6, "charge": -0.58, "hydrogen_bonds_accepted": 0, "angle_from_the_leaving_atom": 75}, {"atoms": "Ge2–F4", "group": "F", "length_ang": 1.812, "bond_order": 0.55, "charge": -0.61, "hydrogen_bonds_accepted": 0, "angle_from_the_leaving_atom": 87}, {"atoms": "Ge2–F6", "group": "F", "length_ang": 1.824, "bond_order": 0.52, "charge": -0.59, "hydrogen_bonds_accepted": 1, "angle_from_the_leaving_atom": 84}, {"atoms": "Ge2–O9", "group": "OH", "length_ang": 1.817, "bond_order": 0.68, "charge": -0.81, "hydrogen_bonds_accepted": 1, "angle_from_the_leaving_atom": 76}], "other_changing_bonds": [{"atoms": "O8–H13", "length_ang": 1.03, "bond_order": 0.64}, {"atoms": "O9–H13", "length_ang": 1.532, "bond_order": 0.18}]}, {"point": "intermediate 5", "what": "an intermediate with the bond broken and a new group on the centre", "molecules": "GeHOF₄⁻ + SnH₃⁻ + H₃O⁺ + H₂O", "free_energy_at_25_C_kJ_per_mol": {"ωB97M-V": 108.4, "PBE0-D3(BJ)": 100.2, "r²SCAN-D4": 78.6, "LC-ωPBE-D3(BJ)": 125.0, "ωB97M-V in C-PCM": 85.0}, "energy_without_thermal_terms_by_ωB97M-V_kJ_per_mol": 32.1, "centre": "Ge2", "centre's_charge": 1.92, "centre's_neighbours": [{"atoms": "Ge2–Sn5", "group": "SnH₃, which leaves", "length_ang": 4.992, "bond_order": 0, "charge": -0.13}, {"atoms": "Ge2–F1", "group": "F", "length_ang": 1.769, "bond_order": 0.61, "charge": -0.58, "hydrogen_bonds_accepted": 0, "angle_from_the_leaving_atom": 46}, {"atoms": "Ge2–F3", "group": "F", "length_ang": 1.769, "bond_order": 0.61, "charge": -0.58, "hydrogen_bonds_accepted": 0, "angle_from_the_leaving_atom": 162}, {"atoms": "Ge2–F4", "group": "F", "length_ang": 1.827, "bond_order": 0.52, "charge": -0.6, "hydrogen_bonds_accepted": 1, "angle_from_the_leaving_atom": 86}, {"atoms": "Ge2–F6", "group": "F", "length_ang": 1.813, "bond_order": 0.55, "charge": -0.62, "hydrogen_bonds_accepted": 0, "angle_from_the_leaving_atom": 94}, {"atoms": "Ge2–O9", "group": "OH", "length_ang": 1.797, "bond_order": 0.71, "charge": -0.82, "hydrogen_bonds_accepted": 1, "angle_from_the_leaving_atom": 77}]}, {"point": "saddle 6", "what": "Between the two ends of its descents, H13 moves from O7 to Sn5.", "unstable_mode_per_cm": "1300i", "that_mode_mostly_changes": ["O7–H13", "Sn5–H13"], "free_energy_at_25_C_kJ_per_mol": {"ωB97M-V": 106.9, "PBE0-D3(BJ)": 102.6, "r²SCAN-D4": 78.1, "LC-ωPBE-D3(BJ)": 114.4, "ωB97M-V in C-PCM": 72.7}, "energy_without_thermal_terms_by_ωB97M-V_kJ_per_mol": 45.0, "note": "By ωB97M-V, with the thermal terms, it lies under a neighbouring minimum, and so is no barrier from that side.", "centre": "Ge2", "centre's_charge": 1.92, "centre's_neighbours": [{"atoms": "Ge2–Sn5", "group": "SnH₃, which leaves", "length_ang": 4.575, "bond_order": 0, "charge": 0.1}, {"atoms": "Ge2–F1", "group": "F", "length_ang": 1.831, "bond_order": 0.51, "charge": -0.6, "hydrogen_bonds_accepted": 1, "angle_from_the_leaving_atom": 99}, {"atoms": "Ge2–F3", "group": "F", "length_ang": 1.77, "bond_order": 0.61, "charge": -0.57, "hydrogen_bonds_accepted": 0, "angle_from_the_leaving_atom": 50}, {"atoms": "Ge2–F4", "group": "F", "length_ang": 1.816, "bond_order": 0.54, "charge": -0.62, "hydrogen_bonds_accepted": 0, "angle_from_the_leaving_atom": 81}, {"atoms": "Ge2–F6", "group": "F", "length_ang": 1.77, "bond_order": 0.61, "charge": -0.58, "hydrogen_bonds_accepted": 0, "angle_from_the_leaving_atom": 163}, {"atoms": "Ge2–O9", "group": "OH", "length_ang": 1.792, "bond_order": 0.73, "charge": -0.83, "hydrogen_bonds_accepted": 1, "angle_from_the_leaving_atom": 74}], "other_changing_bonds": [{"atoms": "Sn5–H13", "length_ang": 1.991, "bond_order": 0.57}, {"atoms": "O7–H13", "length_ang": 1.259, "bond_order": 0.36}]}, "the products' complex"], "barrier_at_25_C_kJ_per_mol": {"ωB97M-V": 121.0, "PBE0-D3(BJ)": 115.5, "r²SCAN-D4": 99.2, "LC-ωPBE-D3(BJ)": 138.4, "ωB97M-V in C-PCM": 116.4}}, "other_minima": [{"point": "intermediate 6", "what": "an adduct", "molecules": "GeSnH₄OF₃⁻ + HF + 2 H₂O", "free_energy_at_25_C_kJ_per_mol": {"ωB97M-V": 15.6, "PBE0-D3(BJ)": 12.9, "r²SCAN-D4": 5.1, "LC-ωPBE-D3(BJ)": 15.2, "ωB97M-V in C-PCM": -9.4}, "energy_without_thermal_terms_by_ωB97M-V_kJ_per_mol": -56.6, "centre": "Ge2", "centre's_charge": 1.36, "centre's_neighbours": [{"atoms": "Ge2–Sn5", "group": "SnH₃, which leaves", "length_ang": 2.623, "bond_order": 0.87, "charge": 0.55}, {"atoms": "Ge2–F1", "group": "F", "length_ang": 1.932, "bond_order": 0.41, "charge": -0.64, "hydrogen_bonds_accepted": 1, "angle_from_the_leaving_atom": 93}, {"atoms": "Ge2–F3", "group": "F", "length_ang": 1.803, "bond_order": 0.58, "charge": -0.6, "hydrogen_bonds_accepted": 0, "angle_from_the_leaving_atom": 123}, {"atoms": "Ge2–F4", "group": "F", "length_ang": 1.901, "bond_order": 0.46, "charge": -0.67, "hydrogen_bonds_accepted": 0, "angle_from_the_leaving_atom": 94}, {"atoms": "Ge2–O9", "group": "OH", "length_ang": 1.824, "bond_order": 0.7, "charge": -0.84, "hydrogen_bonds_accepted": 1, "angle_from_the_leaving_atom": 128}]}], "net_reaction": {"about": "That bond's reaction with the neutral reagent, between separate molecules in the continuum with no explicit water, each at 1 mol/L but for water, which is pure. Against eight measured equilibria, ωB97M-V's net reactions are 28 kJ/mol (109%) too favourable for the four in which HF replaces a borate's OH, and 6 (47%) off on average for the rest. Against the NBS tables (Wagman et al., J. Phys. Chem. Ref. Data 11, Suppl. 2, 1982), ωB97M-V in SMD hydrates a lone HF 14 kJ/mol (43%) too weakly, and a water 4 kJ/mol (16%) too strongly, which by itself makes the side with HF too high.", "smiles": "F + [F][Ge]([F])([F])[SnH3] >> [F][Ge]([F])([F])[F] + [SnH4]", "free_energy_at_25_C_kJ_per_mol": {"ωB97M-V": 54.8, "PBE0-D3(BJ)": 61.5, "r²SCAN-D4": 45.8, "LC-ωPBE-D3(BJ)": 51.1, "CCSD(T)": 56.0, "ωB97M-V in C-PCM": 40.8}, "energy_without_thermal_terms_by_ωB97M-V_kJ_per_mol": 65.4}, "other_saddles_or_held_points": {"about": "These are the structures' own B3LYP-D4 energies, with no thermal terms, above the separate reactants. None is on the paths above.", "list": [{"between": ["intermediate 6", "intermediate 1"], "is_a_saddle": true, "energy_kJ_per_mol": -17.8, "changing_bonds_ang": ["Ge–F 3.04", "Ge–O 3.09"]}, {"between": ["intermediate 6", "an adduct"], "is_a_saddle": true, "energy_kJ_per_mol": -3.0, "changing_bonds_ang": ["Ge–O 2.57", "Ge–O 2.97", "F–H 1.40", "O–H 1.05"]}, {"between": ["intermediate 5", "intermediate 4"], "is_a_saddle": true, "energy_kJ_per_mol": 77.4, "changing_bonds_ang": ["Ge–O 3.04", "O–H 1.03", "O–H 1.54"]}, {"between": ["intermediate 6", "intermediate 5"], "is_a_saddle": true, "energy_kJ_per_mol": 81.9, "changing_bonds_ang": ["Ge–Sn 3.96"]}]}, "starts_in_the_search": 7769, "series": ["MF₃–M′H₃, in which what changes is the elements M and M′", "GeF₃–SnH₃ with each etchant"], "structures_ang": {"the separate cluster": ["F -0.847 2.278 -0.746", "Ge 0.200 1.126 0.120", "F 0.111 1.844 1.748", "F 1.783 1.776 -0.376", "Sn -0.265 -1.490 -0.158", "H 0.107 -1.752 -1.793", "H 0.819 -2.170 0.957", "H -1.908 -1.612 0.249"], "held point 1": ["F 3.687 -0.849 -1.121", "Ge 1.953 -0.696 -0.731", "F 1.317 -0.845 -2.396", "F 1.677 -2.384 -0.204", "Sn 1.219 1.349 0.844", "F -1.225 -0.014 0.151", "O -1.413 0.225 -2.436", "O -2.626 1.657 1.575", "O -1.021 -2.492 0.932", "H 0.578 0.652 2.245", "H 2.790 1.985 1.110", "H 0.285 2.373 -0.126", "H -1.373 0.147 -1.444", "H -0.545 -0.104 -2.718", "H -1.974 2.235 1.998", "H -2.082 1.021 1.034", "H -1.124 -1.544 0.646", "H -0.124 -2.718 0.639"], "intermediate 1": ["F -2.047 -0.721 -0.228", "Ge -0.830 -1.003 1.062", "F -1.496 0.610 1.868", "F -1.699 -1.929 2.327", "Sn 1.684 -0.255 1.281", "F -0.431 -2.645 0.183", "O 0.400 -1.722 -2.340", "O 0.463 1.062 -1.878", "O -1.090 2.474 -0.057", "H 2.574 -0.972 0.016", "H 1.725 1.448 1.222", "H 2.199 -0.833 2.806", "H 0.394 -0.761 -2.136", "H 0.134 -2.145 -1.501", "H 1.370 1.300 -1.635", "H -1.298 1.861 0.684", "H -0.103 1.539 -1.224", "H -1.949 2.693 -0.448"], "saddle 1": ["F 0.287 3.190 0.917", "Ge 0.017 1.882 -0.411", "F 1.726 2.174 -0.912", "F -0.755 3.093 -1.520", "Sn -1.801 0.605 0.989", "F -0.004 0.581 -1.839", "O 0.682 -2.317 0.892", "O 0.033 -2.074 -1.750", "O 1.619 0.267 1.084", "H -3.186 1.614 1.053", "H -2.186 -0.875 0.227", "H -1.198 0.339 2.566", "H 1.314 -0.672 1.035", "H 0.426 -2.303 -0.065", "H -0.159 -2.348 1.372", "H 0.745 -2.373 -2.336", "H 2.403 0.307 0.517", "H 0.037 -1.089 -1.820"], "intermediate 2": ["F -0.114 -0.393 1.844", "Ge -0.980 -1.402 0.456", "F -0.541 -2.991 1.290", "F -2.474 -1.253 1.493", "Sn 1.071 -1.237 -1.191", "F -2.064 -2.269 -0.809", "O 1.441 1.735 1.477", "O 0.030 2.351 -0.768", "O -1.816 0.492 -0.307", "H 0.733 -0.201 -2.519", "H 1.416 -2.804 -1.810", "H 2.477 -0.654 -0.396", "H 0.632 2.192 0.004", "H 2.332 1.415 1.270", "H 0.524 2.032 -1.540", "H -1.137 1.212 -0.481", "H 0.912 0.919 1.647", "H -2.442 0.856 0.340"], "saddle 2": ["F -2.069 1.208 1.413", "Ge -0.439 1.902 1.131", "F 1.284 2.287 0.808", "F -0.043 1.631 2.839", "Sn 0.772 -1.903 1.274", "F -1.006 3.558 0.956", "O 1.621 0.274 -1.689", "O -2.055 -0.831 -0.992", "O -0.479 1.096 -0.539", "H -0.590 -2.595 0.283", "H 1.834 -1.882 -0.206", "H 1.340 -3.569 1.669", "H 2.404 0.834 -1.563", "H 0.421 0.831 -0.989", "H -2.060 -1.047 -1.939", "H 1.808 -0.550 -1.180", "H -1.169 0.335 -0.716", "H -1.575 -1.578 -0.560"], "intermediate 3": ["F 2.172 -1.406 3.060", "Ge 1.784 -0.640 1.517", "F 3.138 -0.119 0.510", "F 1.735 0.977 2.303", "Sn -0.240 1.250 -3.075", "F 1.776 -2.241 0.698", "O -1.069 -1.819 -0.713", "O -1.002 1.827 0.781", "O 0.020 -0.438 1.073", "H 0.985 0.727 -1.861", "H -1.180 2.118 -1.780", "H -1.211 -0.259 -2.769", "H -1.122 -1.220 -1.502", "H -1.991 -2.011 -0.476", "H -1.919 1.843 1.102", "H -0.395 0.528 0.996", "H -0.412 -1.056 0.338", "H -1.068 1.938 -0.203"], "saddle 3": ["F -2.955 -1.477 1.163", "Ge -1.224 -1.173 0.825", "F -0.698 -1.636 2.437", "F -1.214 -2.498 -0.343", "Sn 2.340 1.601 1.946", "F -1.537 0.561 0.698", "O -2.060 -0.275 -2.201", "O 0.651 -0.343 -2.179", "O 0.597 -0.861 0.303", "H 3.108 2.946 1.047", "H 1.663 2.694 3.191", "H 3.821 1.269 2.896", "H -2.476 -0.905 -2.810", "H 0.696 -0.633 -0.708", "H 1.022 0.534 -2.365", "H -0.329 -0.255 -2.313", "H -2.477 0.577 -2.405", "H 1.075 -0.125 0.821"], "intermediate 4": ["F 1.033 1.532 -1.704", "Ge -0.719 1.107 -1.595", "F -1.217 2.809 -1.885", "F -2.410 0.579 -1.277", "Sn 2.420 -0.546 1.718", "F -0.807 0.630 -3.328", "O -0.177 -0.786 -1.191", "O -1.374 -0.387 1.918", "O -0.579 1.434 0.330", "H 0.987 -1.374 2.478", "H 3.393 -2.052 1.916", "H 1.878 -1.147 0.079", "H 0.663 -0.910 -0.641", "H -1.898 -1.054 1.445", "H -0.534 -0.846 2.159", "H -0.926 0.688 0.962", "H -0.061 -1.322 -1.996", "H 0.330 1.644 0.611"], "saddle 4": ["F -0.043 -2.576 2.089", "Ge -0.742 -1.795 0.599", "F -0.446 -3.342 -0.321", "F -2.425 -2.270 1.070", "Sn 1.206 2.511 0.205", "F -0.818 -0.209 1.479", "O -1.216 -0.917 -0.952", "O -1.502 1.603 -1.313", "O 1.245 -1.357 0.157", "H 2.500 3.501 -0.450", "H 1.179 3.151 1.840", "H 2.182 1.067 0.547", "H -0.468 2.052 -0.763", "H -1.195 -1.507 -1.721", "H -1.410 0.586 -1.206", "H 1.504 -0.413 0.295", "H -1.406 1.792 -2.263", "H 1.855 -1.877 0.710"], "the products' complex": ["F 1.052 -2.294 1.193", "Ge -0.573 -1.717 0.602", "F -0.748 -3.258 -0.369", "F -1.413 -2.436 2.044", "Sn 1.715 2.331 0.798", "F -0.292 -0.126 1.448", "O -2.093 -1.006 -0.174", "O -1.180 0.751 -2.012", "O 0.537 -0.973 -0.971", "H 2.791 3.638 0.504", "H 0.273 2.605 -0.079", "H 1.396 2.247 2.475", "H 2.473 0.890 0.265", "H -2.573 -1.708 -0.640", "H -1.017 1.615 -1.602", "H 0.029 -0.260 -1.465", "H -1.736 0.256 -1.358", "H 1.359 -0.553 -0.658"], "saddle 5": ["F -2.133 3.122 0.574", "Ge -1.423 1.511 0.768", "F -0.864 1.528 2.462", "F -2.957 0.718 1.318", "Sn 0.244 -1.831 1.307", "F 0.249 2.055 0.283", "O 2.277 0.562 -0.759", "O 0.373 -0.562 -1.982", "O -1.554 0.680 -0.843", "H 0.248 -2.540 -0.382", "H 2.009 -1.441 1.153", "H 0.612 -3.446 2.011", "H -0.417 -0.038 -1.578", "H 2.439 -0.117 -0.072", "H 1.699 1.215 -0.308", "H 0.332 -1.444 -1.511", "H -2.354 0.129 -0.871", "H 1.220 -0.103 -1.571"], "intermediate 5": ["F 0.426 2.366 0.227", "Ge 0.647 1.818 -1.440", "F 1.774 2.757 -2.428", "F 2.045 0.786 -0.876", "Sn -1.856 0.013 2.484", "F -0.721 2.880 -1.975", "O -0.371 -1.748 -0.573", "O 1.636 -1.283 0.865", "O -0.152 0.349 -2.097", "H -2.075 -1.176 1.104", "H -0.117 -0.480 2.677", "H -2.356 -1.280 3.643", "H -1.117 -1.549 0.082", "H 0.501 -1.652 0.011", "H 1.135 -0.947 1.644", "H 1.929 -0.479 0.384", "H -0.334 -0.954 -1.207", "H -0.995 0.579 -2.525"], "saddle 6": ["F -2.339 -0.388 -0.682", "Ge -1.774 1.234 -0.049", "F -1.385 0.451 1.489", "F -1.254 2.833 0.636", "Sn 2.277 -0.027 1.662", "F -3.431 1.837 -0.212", "O 1.196 -0.677 -1.332", "O -0.651 -2.530 -0.858", "O -0.616 1.344 -1.412", "H 2.012 1.604 2.267", "H 1.580 -0.912 3.013", "H 3.973 -0.185 2.112", "H 1.662 -0.454 -0.183", "H 0.579 -1.459 -1.201", "H -1.368 -1.863 -0.796", "H -0.893 -3.095 -1.608", "H 0.577 0.093 -1.460", "H -0.144 2.194 -1.384"], "intermediate 6": ["F -1.472 -0.480 -0.990", "Ge 0.244 -0.026 -1.751", "F -0.578 -0.052 -3.355", "F 1.805 0.615 -2.627", "Sn 1.439 -2.113 -0.704", "F -1.656 3.211 2.597", "O -1.406 -0.958 1.639", "O -0.199 1.492 1.708", "O 0.022 1.621 -0.999", "H 2.567 -2.717 -1.837", "H 0.267 -3.296 -0.319", "H 2.239 -1.578 0.710", "H -1.473 -0.881 0.657", "H -0.803 -1.703 1.788", "H -0.609 0.595 1.807", "H -0.095 1.597 0.727", "H 0.765 2.187 -1.267", "H -1.056 2.484 2.216"]}, "run_times": ["search by a learned potential (OrbMol-v2) plus a model of solvation, 2 runs (10 to 18 atoms): 170 to 1,066 s each on 16 vCPUs (AMD EPYC, Intel Xeon).", "convergence of saddles, with the descents to their ends, by B3LYP-D4 in C-PCM water, in PySCF, 12 runs (18 atoms): 212 to 667 s each on 8 vCPUs (AMD EPYC).", "relaxation of the lowest candidates by B3LYP-D4 in C-PCM water, in PySCF, 9 runs (18 atoms): 26 to 836 s each on 8 vCPUs (AMD EPYC, Intel Xeon).", "vibrations by B3LYP-D4 in C-PCM water, in PySCF, 15 runs (18 atoms): 301 to 494 s each on 16 vCPUs (AMD EPYC, Intel Xeon).", "def2-TZVPD single points in PySCF, in four functionals in SMD water, and in ωB97M-V also in C-PCM and a vacuum, 22 runs (2 to 18 atoms): 11 to 637 s each on 4 vCPUs (AMD EPYC, Intel Xeon).", "search by a learned potential (OrbMol-v2) plus a model of solvation, 4 runs (2 to 8 atoms): 11 to 133 s each on 4 vCPUs (AMD EPYC).", "relaxation of the lowest candidates by B3LYP-D4 in C-PCM water, in PySCF, 5 runs (2 to 10 atoms): 12 to 182 s each on 4 vCPUs (AMD EPYC, Intel Xeon).", "vibrations by B3LYP-D4 in C-PCM water, in PySCF, 5 runs (2 to 10 atoms): 7 to 142 s each on 4 vCPUs (AMD EPYC, Intel Xeon)."]}